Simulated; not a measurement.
{"formula": "Sc2I2Br", "space_group": "C2/m", "property": "spin–orbit splittings at the band edges", "method": {"name": "r²SCAN with spin–orbit coupling", "program": "dft", "known_error": "In our tests on 11 semiconductors with no atom heavier than tellurium, r²SCAN's split-off energies were typically 5% under the measured ones (in Carrier and Wei, arXiv:cond-mat/0403409), while its gaps are usually too narrow, and its spin splittings have had only one test against measurement (Sakano et al., arXiv:1205.3005)."}, "notes": ["The bands, and so the gap, were made self-consistent with spin–orbit coupling, with no atom moved.", "The crystal has an inversion, which with time reversal keeps every level twofold, so no band's spins are split.", "Coordinates of k are in the reciprocal axes of the conventional cell."], "caution": "The crystal's structure or ground state is in some doubt; see the notes after the results.", "values": {"r²SCAN_gap_without_the_coupling_eV": 0.6, "r²SCAN_gap_with_the_coupling_eV": 0.6, "valence_top_at": "Γ", "conduction_bottom_at": "near k = (0.01, 0.43, −0.5)", "valence_spin_splitting_meV": 0, "valence_spin_splitting_coefficient_α_eV_Å": 0, "conduction_spin_splitting_meV": 0, "conduction_spin_splitting_coefficient_α_eV_Å": 0}, "structure": {"cell": {"a": 17.588, "b": 3.798, "c": 10.221, "beta": 109.08}, "sites": [["Sc", "4i", 0.0677, 0, 0.2382], ["Sc", "4i", 0.4212, 0, 0.0287], ["I", "4i", 0.2038, 0, 0.1435], ["I", "4i", 0.3724, 0, 0.543], ["Br", "4i", 0.0839, 0, 0.7733]], "relaxed_in": "r²SCAN+rVV10", "starting_structure": "a calculated one from the Open Quantum Materials Database"}, "ground_state": {"method": "r²SCAN+rVV10", "program": "dft", "energy_above_hull_meV_per_atom": 1, "magnetic_order": "none"}, "notes_on_the_results": {"notes": ["Without the coupling, neither edge is a threefold level that lies clear of the other bands, so no split-off energy is given.", "The remaining notes are on the crystal's structure and ground state.", "At its size, the gap in r²SCAN+rVV10 is typically 20 to 40% too narrow, by our tests, and can be under half the real one."]}, "run_times": {"this_property": ["r²SCAN single point, 2 runs (10 atoms): 12 s (36 k-points) and 27 s (120 k-points) on 4 vCPUs (Intel Xeon).", "r²SCAN single point with band energies (10 atoms, 81 k-points, bands at 140 k-points): 8 s on 16 vCPUs (AMD EPYC).", "r²SCAN single point with band energies (10 atoms, 81 k-points, bands at 13 k-points): 23 s on 4 vCPUs (Intel Xeon).", "r²SCAN+SOC single point with band energies (10 atoms, 60 k-points, with a search for the band edges over many further k-points): 9 s on 16 vCPUs (AMD EPYC).", "Together these used 8.7 vCPU-minutes."]}}